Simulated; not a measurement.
{"material": "amorphous B₅₀Si₅₀ oxynitride with 10% N", "nominal_atomic_percent": {"B": 18.75, "N": 6.25, "O": 56.25, "Si": 18.75}, "how_its_cells_were_made": "The learned potential PET-MAD-S 1.6 cooled 6 melts of about 96 atoms (starting temperature 3900 to 4500 K) at 110 to 120 K/ps, with its pressure corrected to DFT's, to 45% of their starting temperature, and then to 300 K in a few ps. VASP, in r²SCAN+rVV10 without spin, then relaxed each glass's atoms and volume at 0 K. Springs kept the hot anions from pairing. So fast a quench leaves more disorder than a real glass has, and the composition may really crystallise or unmix.", "caution": "Some of these results are doubtful; see the notes after them.", "cell": "Number 6 of 6. One cell's values scatter about the glass's.", "atoms_in_the_cell": {"B": 18, "N": 6, "O": 54, "Si": 18}, "structure": {"method": "A learned potential's quench, last relaxed in r²SCAN+rVV10 by our DFT code.", "cubic_cell_side_angstrom": 10.614, "positions_angstrom": {"B": [[3.19, 9.29, 4.78], [6.61, 5.29, 0.97], [8.26, 3.54, 8.27], [2.89, 1.56, 7.98], [4.44, 5.45, 2.01], [3.11, 7.07, 0.59], [4.82, 0.95, 1.22], [9.89, 7.28, 5.93], [0.32, 1.21, 3.65], [3.5, 2.93, 3.96], [7.34, 10.11, 6.03], [2.14, 5.84, 9.26], [7.72, 1.76, 6.62], [9.25, 7.79, 3.79], [3.57, 9.37, 0.87], [7.41, 1.01, 1.38], [5.51, 9.39, 4.49], [7.82, 7.12, 2.15]], "N": [[6.6, 9.9, 4.87], [7.67, 4.72, 7.65], [5.6, 4.61, 1.87], [6.65, 4.82, 4.92], [3.8, 10.55, 1.69], [7.57, 5.74, 2.01]], "O": [[3.44, 0.31, 8.15], [7.79, 7.9, 1.05], [8.37, 2.33, 7.67], [4.01, 6.1, 0.89], [0.35, 7.4, 6.77], [4.47, 1.97, 0.37], [9.91, 9.32, 0.29], [2.29, 8.37, 5.18], [1.94, 1.4, 0.66], [9.98, 1.12, 9.79], [7.96, 7.72, 3.4], [5.45, 6.24, 7.94], [2.95, 5.43, 8.26], [2.54, 3.85, 0.54], [1.01, 10.07, 6.63], [4.82, 2.88, 4.33], [9.66, 8.28, 5.01], [2.84, 2.49, 8.96], [7.19, 9.28, 7.13], [3.59, 6.07, 5.84], [8.12, 10.5, 1.7], [3.0, 0.01, 5.0], [10.5, 3.31, 0.66], [3.85, 9.37, 10.12], [3.0, 2.11, 3.0], [8.02, 2.04, 0.74], [4.35, 8.85, 4.17], [1.34, 10.0, 9.45], [7.49, 9.65, 9.85], [7.76, 3.29, 3.1], [1.01, 5.6, 1.55], [1.0, 5.12, 9.56], [2.63, 8.43, 7.8], [1.46, 6.06, 4.18], [8.2, 0.57, 6.19], [9.0, 3.62, 5.4], [3.04, 8.22, 1.38], [7.8, 7.3, 8.65], [0.68, 1.4, 4.94], [10.05, 4.61, 3.32], [2.68, 3.86, 4.53], [2.3, 1.85, 6.8], [6.56, 2.28, 6.12], [4.72, 3.98, 6.81], [6.08, 0.91, 1.68], [10.18, 7.26, 2.92], [6.63, 5.45, 10.22], [1.05, 0.36, 2.84], [9.89, 1.96, 3.22], [3.91, 5.74, 3.24], [2.4, 6.95, 10.05], [8.78, 3.62, 9.52], [9.55, 9.42, 8.38], [9.07, 6.19, 5.88]], "Si": [[1.75, 0.66, 5.86], [2.93, 5.47, 4.49], [5.67, 3.5, 5.58], [9.22, 3.32, 3.8], [2.42, 0.88, 2.13], [7.99, 8.91, 8.47], [1.02, 4.44, 0.42], [8.32, 9.34, 0.62], [6.82, 4.63, 3.14], [4.19, 5.46, 7.24], [8.1, 4.89, 5.96], [6.9, 5.94, 8.66], [10.37, 10.16, 9.59], [1.52, 8.52, 6.61], [2.82, 9.63, 8.91], [2.98, 2.42, 10.56], [9.35, 2.45, 10.49], [0.38, 5.87, 3.0]]}}, "density": {"method": "The volume that VASP's r²SCAN+rVV10 gave after the learned potential's quench.", "known_error": "It was 4% from the measured density (root mean square) in 45 oxide glasses and dense films.", "g_per_cm3": 2.29}, "thermal_conductivity": {"method": "Calculated by the harmonic theory of Allen and Feldman, in r²SCAN+rVV10 without spin, by our plane-wave PAW DFT code. That relaxed the cell's atoms again at its volume, to 0.003 eV/Å, and found its force constants by perturbation theory, at 500 eV and Γ. They were interpolated to 4×4×4 wavevectors, with the long-ranged forces of the Born charges. A mode's diffusivity sums its couplings to the others by the heat flux, and we gave that sum's delta function a Gaussian's standard deviation of 1.9 meV, which is four spacings of the lower half of the modes. The modes have Bose–Einstein statistics, and the structure is frozen at every temperature. Anharmonicity, the long free paths of sound waves, any electrons' heat and a film's interfaces are left out.", "known_error": "It usually reads low, and it failed its check on films. For about 55 bulk oxide glasses at room temperature, it gave a median 0.8 of the measured value, and 0.65 to 1.1 for eight in ten. About a quarter of those were measured as diffusivities, which we multiplied by our own heat capacities. For 19 oxide and nitride films the median was 0.8 too, but that range was 0.5 to 1.6, and it predicted the changes between one laboratory's films no better than assuming none. In–Zn and In–Ga–Zn oxides read 0.45 to 0.75, and no oxide of Hf or Zr could be checked. Other temperatures are nearly unchecked, and the cold values can be much lower still, as Si₃N₄'s was at 100 K.", "at_300_k_w_per_m_k": 0.715, "along_x_y_and_z_at_300_k_w_per_m_k": [0.702, 0.651, 0.792], "by_temperature_w_per_m_k": {"100 K": 0.332, "150 K": 0.467, "200 K": 0.57, "250 K": 0.651, "300 K": 0.715, "400 K": 0.811, "500 K": 0.877, "600 K": 0.923}}, "dielectric_response": {"method": "Perturbation theory in r²SCAN+rVV10 by our DFT code, on a shifted 2×2×2 mesh, with the ions' part from the harmonic modes at Γ. One soft mode can dominate that part in a cell.", "known_error": "These weren't themselves checked against measurements. In 356 oxide cells both constants were a median 2% above those of a method in VASP, whose static constant erred by about 25% against measured oxides. That one was 1.6 to 1.8 times too high for five of nine films with much La or Zr, and only 0.4 to 0.6 of the four highest measured constants, those of Nb₂O₅, SrTa₂O₆, LaLuO₃ and a bismuth borate.", "electronic_dielectric_constant": 2.4, "static_dielectric_constant": 4.14, "mean_born_charges_e": {"B": 2.2, "N": -1.83, "O": -1.61, "Si": 3.24}}, "notes_on_the_results": {"caution": ["In this cell, as last relaxed in r²SCAN+rVV10 by our DFT code, boron has only two neighbours within 2 Å at 1 of 18 sites. The learned potential's fast quench often leaves such atoms, which a real glass needn't have. In r²SCAN+rVV10, cells with them typically have a harmonic mode at 1,800 to 2,100 cm⁻¹, which cells without them lack."]}, "run_times": ["r²SCAN+rVV10 relaxation, perturbation theory with a field and Allen–Feldman sums in our DFT code (96 atoms): 300 s on 16 vCPUs (AMD EPYC)."]}